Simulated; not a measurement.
{"formula": "AgCrF7", "space_group": "Pnma", "property": "surface energy and band edges", "of": {"face": "(0 1 0)", "termination": "2 F, with AgCrF3 at 1.25 Å beneath it as cut"}, "method": {"name": "r²SCAN on a slab, with HSE06 for the band edges that are marked so", "program": "dft", "known_error": "Magnets with a gap are untested, and on ten faces of other crystals ionisation energies were on average 0.8 eV too low in r²SCAN and 0.4 eV off in HSE06, and up to 1.7 and 1.1 too low."}, "notes": ["The band edges are the crystal's own, and leave out the face's states in the gap.", "The moments are sizes, for each element's outermost atoms, however deep those lie. Each is within a sphere whose radius is about 0.4 of its atom's shortest bond, so a change in that bond at the face changes the value by that alone.", "The cut breaks 5.3 Ag–F (2.28 Å) bonds per nm², for the two new faces together.", "The slab's atoms weren't shaken in DFT, so any distortion that orders the orbitals at the face may have been missed. In our tests with a U on six faces whose ions have a choice of orbitals, shaking lowered two surface energies, by 12 and 23%.", "The slab is bare and stoichiometric. A learned potential (PET-OMat) chose its cut and starting positions, from which r²SCAN relaxed it, with its middle held. A reconstruction may have been missed.", "The remaining notes are on the crystal's structure and ground state.", "r²SCAN can choose the wrong magnetic order, or give one to a crystal that really has none."], "caution": "Some of these results are doubtful; see the notes after them.", "structure": {"cell": {"a": 7.7, "b": 6.898, "c": 9.876}, "sites": [["Ag", "4c", 0.1489, 0.25, 0.2419], ["Cr", "4c", 0.3062, 0.25, 0.5624], ["F", "4c", 0.1066, 0.25, 0.6357], ["F", "4c", 0.4019, 0.25, 0.1865], ["F", "4c", 0.5144, 0.25, 0.4898], ["F", "8d", 0.1199, 0.5667, 0.1784], ["F", "8d", 0.2418, 0.0711, 0.4425]], "relaxed_in": "r²SCAN", "starting_structure": "a guess, made by putting other elements into another crystal's structure, and relaxing or resizing it with learned potentials", "slab": {"atoms": 108, "thickness_A": 20.7, "surface_cell": {"a": 7.7, "b": 9.88, "gamma": 90.0}}}, "values": {"surface_energy_J_per_m2": 0.1, "ionisation_energy_eV": 8.29, "electron_affinity_eV": 7.63, "ionisation_energy_hse06_eV": 9.64, "electron_affinity_hse06_eV": 7.27, "gap_at_face_eV": 0.51, "empty_surface_states_below_conduction_bottom_eV": 0.15, "tensile_surface_stress_averaged_over_directions_N_per_m": 0.1, "outer_atoms_move_out_from_slab_middle_A": {"F": {"least": -0.22, "greatest": 0.03}}, "moment_within_spheres_of_topmost_atoms_μB": {"Ag": 0.44, "Cr": 0.85}, "their_moment_within_spheres_in_the_crystal_μB": {"Ag": 0.44, "Cr": 0.8}}, "ground_state": {"method": "r²SCAN", "program": "dft", "energy_above_hull_meV_per_atom": 10, "magnetic_order": "antiferromagnetic"}, "notes_on_the_results": {"notes": ["The face is weakly bound and r²SCAN lacks long-range dispersion forces, so its surface energy may be too low.", "The slab was started in the crystal's magnetic order, and no other was tried, but the spins of some Ag atoms near a face turned over.", "The remaining notes are on the crystal's structure and ground state.", "Without a U, the gap in r²SCAN of a compound with moments on an open d shell can be several times too narrow."]}, "run_times": {"this_property": ["The learned potential PET-OMat, first guess at the structure, which DFT may not use (36 atoms): 11 s on 4 vCPUs (AMD EPYC).", "The learned potential PET-OMat, screening and relaxations of candidate slabs, 4 runs: from 2.5 min (at most 96 atoms, 1 face) to 16 min (at most 200 atoms, 8 faces) on 16 vCPUs, summing to 29 min.", "r²SCAN relaxation in a fixed cell, 12 runs (spin-polarised, cell with vacuum): from 2.7 min (72 atoms, 9 k-points, 10 steps) to 62 min (108 atoms, 18 k-points, 12 steps) on 16 vCPUs, summing to 2.6 h.", "r²SCAN single point, 19 runs (spin-polarised): from 32 s (36 atoms, 60 k-points) to 15 min (108 atoms, 20 k-points, cell with vacuum) on 16 vCPUs, summing to 82 min.", "r²SCAN single point with band energies, 7 runs (spin-polarised): from 15 s (36 atoms, 3×3×3 k-mesh, bands at 1 k-point) to 17 min (108 atoms, 20 k-points, bands at 16 k-points, cell with vacuum) on 16 vCPUs, summing to 57 min.", "HSE06 single point with band energies (36 atoms, 3×3×3 k-mesh, bands at 4 k-points, spin-polarised): 75 s on 32 vCPUs (AMD EPYC).", "HSE06 single point (72 atoms, 9 k-points, spin-polarised, cell with vacuum): 23 min on 32 vCPUs (Intel Xeon).", "HSE06 single point, 4 runs (72 atoms, spin-polarised, cell with vacuum): from 12 min to 32 min (both of those: 6 k-points) on 16 vCPUs, summing to 90 min.", "Together these used 124 vCPU-hours.", "These runs were for 5 cuts of its faces together."]}}